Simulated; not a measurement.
{"formula": "Sr2Ca(BO3)2", "space_group": "R-3m", "property": "point defect", "of": {"defect": "Li on Sr's site"}, "method": {"name": "r²SCAN supercell at one k-point, searched from several starting structures in PBEsol, corrected for its size, and set against HSE06's band edges", "program": "VASP 6.6.1, with our DFT code for the band edges and the permittivity, and pydefect 0.10.1 for the correction", "known_error": "Twenty-four acceptors' levels were 0.26 eV from measured ones on average, and mostly too deep; formation energies were 0.5 eV off for Schottky and Frenkel pairs, nearly all in halides, and a like calculation of neutral oxygen vacancies was 0.8 eV off."}, "notes": ["Charges from +1 to −1 were calculated, in a supercell of 66 atoms whose images lie 10.0 Å apart. There, at one mean-value k-point, away from Γ, VASP relaxed six defect structures with PBEsol, and then, with r²SCAN, the best at each charge that the defect held. A relaxation stops, often at its first step in the second functional, once it is predicted to gain under 4 meV more in the first or 8 meV in the second, and that gain is counted. One that runs out of steps may have up to 50 meV left. The size correction (after Kumagai and Oba) uses a static permittivity of 8.8 to 12.8 by axis.", "The remaining notes are on the crystal's structure and ground state.", "The gap in r²SCAN is typically 20 to 30% too narrow, by our tests."], "caution": "Some of these results are doubtful; see the notes after them.", "structure": {"cell": {"a": 5.293, "c": 17.506}, "sites": [["Sr", "6c", 0, 0, 0.2103], ["Ca", "3a", 0, 0, 0], ["B", "6c", 0, 0, 0.4224], ["O", "18h", 0.1504, 0.8496, 0.5773]], "relaxed_in": "r²SCAN", "starting_structure": "a calculated one from the Open Quantum Materials Database"}, "values": {"stable_charges": null, "transition_levels": null, "formation_energy_with_fermi_level_at_valence_band_top_eV": null, "formation_energy_with_fermi_level_in_mid_gap_eV": null}, "ground_state": {"method": "r²SCAN", "program": "our DFT code", "energy_above_hull_meV_per_atom": 30, "magnetic_order": "none"}, "notes_on_the_results": {"notes": ["The band edges are HSE06's, by our DFT code, 5.2 eV apart. Aligned by the mean electrostatic potential, HSE06's valence-band top lies 0.80 eV below r²SCAN's, and its conduction-band bottom 0.25 eV above r²SCAN's, whose gap is 4.17 eV with the supercell's settings. Unless it is said below, a deep level stays put while those edges move, so its depth changes by that edge's shift.", "The defect's levels aren't settled, since at a charge of +1 and −1 the whole cell rearranged. Started from the same rearrangement, the perfect supercell falls by 1.17 eV in PBEsol, so at the search's rough settings the crystal itself isn't stable.", "These further numbers aren't settled. A state at a charge of −1 isn't counted, since the whole cell rearranged. r²SCAN has only that state, and so no level. The formation energy in mid-gap is then −1.37 eV, under the conditions of growth that favour the defect most.", "The remaining notes are on the crystal's structure and ground state.", "Another structure of this formula, one from OQMD in space group C2/m, lies 27 meV per atom below the crystal."]}, "run_times": {"this_property": ["Our DFT code, r²SCAN single point (11 atoms, 108 k-points): 6 s on 4 vCPUs (AMD EPYC).", "Our DFT code, HSE06 single point with band energies (11 atoms, 50 k-points, bands at 1 k-point): 22 s on 16 vCPUs (AMD EPYC).", "Our DFT code, r²SCAN single point with band energies (11 atoms, 196 k-points, bands at 4 k-points): 11 s on 4 vCPUs (AMD EPYC).", "Our DFT code, r²SCAN DFPT Γ-point phonons, permittivity and Born charges with their ground state (11 atoms, 108 k-points, further k-points of its own for the field's response): 19 s on 16 vCPUs (AMD EPYC).", "pydefect, finite-size charge corrections, 11 runs: 2 to 3 s each on 4 vCPUs (AMD EPYC), summing to 32 s.", "Its runs, timed or not, include those on the perfect crystal, and any on an element, but not those behind its hull of competing phases."]}}